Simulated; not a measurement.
{"material": "amorphous La₀.₈Y₀.₂O₁.₅ on Ge", "family": "amorphous insulators on silicon, germanium and other cubic channels", "design": {"channel": "Ge", "host": "La", "guest": "Y", "share": 0.2, "nitrogen": 0}, "what": "one cell of amorphous La₀.₈Y₀.₂O₁.₅", "formula": "La29Y7O54", "method": "Quenched from the melt with the learned potential PET-MAD, which also gave the vibrations, and relaxed with its cell in r²SCAN (our DFT code). The gap with vibrations is from one snapshot, so its difference from the gap at rest is noisy. A gap is at Γ. It passes over one filled level for every 20 anions, and up to as many empty ones that are spread over fewer than ten atoms. The optical permittivity is from r²SCAN in VASP.", "check_against_measurements": {"summary": "This method failed its check, against internal photoemission from one group on 12 channels and photoemission from seven groups on silicon. Between channels, a change in the insulator's conduction edge over the channel's valence edge was 0.68 eV off (root mean square), where 0.5 was allowed and predicting no change gives 0.70. A change of insulator was 0.69 eV off for electrons, against 0.64, and 0.87 for holes, against 0.92. Without silica, both were about twice as far off as predicting no change. Against internal photoemission, the conduction edges of insulators other than silica lay 0.5 eV too low on silicon, on average, and 0.5 eV too high on germanium. Barriers for holes were 0.7 eV too high on average, and Al₂O₃'s and HfO₂'s on silicon 0.9 to 2.3 eV too high. Nine of the alloy channels weren't compared, SiGe among them. The channel's gap, which the barrier for electrons subtracts, is unchecked, as are the density, the permittivity and the bonds.", "properties": {}}, "caveats": ["By our own rule, a cell is partly crystallised if its cations' strongest Bragg peak is over half a perfect crystal's. Glassy ones have 0.15 to 0.4 of it, and some lie between.", "The hybrid's gaps of these glasses can miss those of real films by about 2 eV either way. Silica's is 9.9 eV against a measured 8.9 (Afanas'ev and Stesmans, 2000)."], "quench_ps": 13.8, "partly_crystallised": true, "density_g_cm3": 5.969, "optical_permittivity_zz": 4.155, "gap_ev": {"r2scan": 3.862, "hse06": 4.878, "dielectric_dependent_pbe0": 5.532, "dielectric_dependent_pbe0_with_vibrations": 5.248}, "cations": {"La": {"anions_around": 6.31, "median_bond_angstrom": 2.462}, "Y": {"anions_around": 5.714, "median_bond_angstrom": 2.223}}, "largest_force_left_ev_angstrom": 0.036, "structure_from_learned_potential": {"lattice_angstrom": [[11.503, 0.0, 0.0], [0.0, 11.503, 0.0], [0.0, 0.0, 11.503]], "sites_fractional": [["La", 0.6856, 0.0187, 0.9296], ["La", 0.9805, 0.1491, 0.987], ["O", 0.7929, 0.4703, 0.8278], ["O", 0.2571, 0.2518, 0.9954], ["La", 0.1757, 0.6778, 0.7001], ["O", 0.0952, 0.7672, 0.2184], ["La", 0.4722, 0.1184, 0.703], ["O", 0.7952, 0.1047, 0.4395], ["La", 0.2723, 0.6477, 0.2849], ["Y", 0.1808, 0.3392, 0.1397], ["O", 0.4132, 0.5714, 0.4077], ["O", 0.003, 0.394, 0.3237], ["La", 0.2351, 0.2942, 0.7993], ["Y", 0.7707, 0.7375, 0.3148], ["O", 0.9964, 0.5626, 0.6806], ["O", 0.7895, 0.2152, 0.9333], ["O", 0.0829, 0.8489, 0.624], ["La", 0.4433, 0.1756, 0.0914], ["O", 0.6684, 0.582, 0.3647], ["O", 0.8944, 0.0312, 0.6888], ["Y", 0.9878, 0.8392, 0.065], ["O", 0.5469, 0.5566, 0.8882], ["O", 0.1975, 0.5012, 0.8409], ["O", 0.8522, 0.8641, 0.2025], ["O", 0.3526, 0.9835, 0.0738], ["O", 0.6001, 0.0337, 0.1163], ["O", 0.6078, 0.8427, 0.3207], ["O", 0.592, 0.5994, 0.6143], ["Y", 0.6606, 0.2485, 0.4822], ["O", 0.1055, 0.992, 0.0559], ["La", 0.724, 0.6307, 0.97], ["La", 0.027, 0.7945, 0.4287], ["Y", 0.544, 0.6924, 0.4559], ["La", 0.7192, 0.9588, 0.5783], ["O", 0.033, 0.228, 0.5494], ["La", 0.9775, 0.1831, 0.3569], ["O", 0.8898, 0.9578, 0.9424], ["O", 0.6324, 0.8082, 0.9819], ["O", 0.5689, 0.0839, 0.5119], ["Y", 0.7794, 0.3169, 0.1089], ["O", 0.366, 0.653, 0.6991], ["La", 0.5286, 0.4521, 0.2534], ["La", 0.6101, 0.3439, 0.8594], ["O", 0.5256, 0.1537, 0.8999], ["O", 0.4427, 0.6259, 0.1508], ["O", 0.0989, 0.8017, 0.8744], ["La", 0.9971, 0.4797, 0.8818], ["La", 0.4342, 0.9583, 0.4306], ["O", 0.7104, 0.3094, 0.2962], ["O", 0.4322, 0.3255, 0.7463], ["O", 0.3922, 0.0967, 0.2882], ["O", 0.2565, 0.0844, 0.7715], ["O", 0.0786, 0.9963, 0.4033], ["O", 0.2433, 0.3795, 0.5672], ["O", 0.3798, 0.7736, 0.9306], ["La", 0.9289, 0.8484, 0.7749], ["O", 0.9311, 0.6592, 0.0014], ["O", 0.5299, 0.8405, 0.5713], ["La", 0.2502, 0.9351, 0.9125], ["La", 0.1272, 0.0497, 0.6028], ["Y", 0.8142, 0.4577, 0.3561], ["La", 0.3573, 0.5795, 0.9647], ["O", 0.8187, 0.8023, 0.4874], ["O", 0.9912, 0.3634, 0.0612], ["O", 0.1552, 0.6384, 0.4772], ["O", 0.6039, 0.9648, 0.7557], ["O", 0.1947, 0.5313, 0.124], ["O", 0.9204, 0.6217, 0.3564], ["La", 0.21, 0.9901, 0.2299], ["O", 0.8724, 0.1509, 0.168], ["La", 0.5354, 0.7542, 0.7662], ["O", 0.0263, 0.2799, 0.8192], ["La", 0.8724, 0.2343, 0.6911], ["O", 0.7911, 0.5086, 0.1549], ["O", 0.1587, 0.1932, 0.2617], ["O", 0.4981, 0.3421, 0.4484], ["O", 0.3604, 0.3453, 0.2204], ["La", 0.7861, 0.5713, 0.6491], ["La", 0.3203, 0.2492, 0.402], ["La", 0.4879, 0.8371, 0.1219], ["La", 0.0684, 0.4523, 0.5147], ["O", 0.5906, 0.3422, 0.0702], ["La", 0.7368, 0.0246, 0.2552], ["O", 0.7596, 0.7277, 0.7751], ["O", 0.3422, 0.8333, 0.2941], ["O", 0.818, 0.3862, 0.5334], ["O", 0.6663, 0.2337, 0.6798], ["La", 0.4211, 0.475, 0.6031], ["O", 0.3146, 0.0863, 0.5339], ["La", 0.9973, 0.5637, 0.1729]]}, "structure_after_r2scan": {"lattice_angstrom": [[11.854, -0.024, 0.04], [-0.024, 11.295, 0.13], [0.04, 0.13, 11.46]], "sites_fractional": [["La", 0.69, 0.0176, 0.9265], ["La", 0.9766, 0.1537, 0.9888], ["O", 0.7912, 0.4749, 0.8274], ["O", 0.2721, 0.2594, 0.989], ["La", 0.1739, 0.6746, 0.6954], ["O", 0.099, 0.7722, 0.2256], ["La", 0.4744, 0.1173, 0.7048], ["O", 0.797, 0.1086, 0.4502], ["La", 0.2731, 0.648, 0.2887], ["Y", 0.1905, 0.3398, 0.1315], ["O", 0.4194, 0.5791, 0.4091], ["O", 0.9961, 0.3922, 0.328], ["La", 0.2332, 0.2951, 0.7935], ["Y", 0.7685, 0.7391, 0.311], ["O", 0.9928, 0.5634, 0.6776], ["O", 0.7911, 0.217, 0.9314], ["O", 0.069, 0.8479, 0.6193], ["La", 0.4472, 0.1779, 0.0862], ["O", 0.6687, 0.5778, 0.3527], ["O", 0.8689, 0.0218, 0.7036], ["Y", 0.9808, 0.8519, 0.0883], ["O", 0.5458, 0.5603, 0.8912], ["O", 0.1886, 0.4985, 0.8408], ["O", 0.8647, 0.8839, 0.2338], ["O", 0.3543, 0.9858, 0.0738], ["O", 0.6057, 0.042, 0.1152], ["O", 0.6112, 0.8474, 0.3205], ["O", 0.5925, 0.5887, 0.617], ["Y", 0.6575, 0.252, 0.4849], ["O", 0.1061, 0.9961, 0.0577], ["La", 0.7282, 0.6286, 0.9699], ["La", 0.019, 0.7921, 0.4253], ["Y", 0.5556, 0.6898, 0.457], ["La", 0.716, 0.9499, 0.5846], ["O", 0.0304, 0.2197, 0.5476], ["La", 0.9796, 0.1757, 0.3531], ["O", 0.8922, 0.9596, 0.9529], ["O", 0.6447, 0.8071, 0.9989], ["O", 0.5725, 0.0817, 0.5096], ["Y", 0.7677, 0.3128, 0.1051], ["O", 0.3623, 0.6462, 0.7122], ["La", 0.5265, 0.4547, 0.2499], ["La", 0.6081, 0.3507, 0.8518], ["O", 0.532, 0.1546, 0.8968], ["O", 0.4394, 0.6258, 0.1479], ["O", 0.1157, 0.7945, 0.8591], ["La", 0.9929, 0.4752, 0.876], ["La", 0.4395, 0.9576, 0.4282], ["O", 0.7046, 0.3053, 0.2944], ["O", 0.4294, 0.3259, 0.7456], ["O", 0.3959, 0.1004, 0.2859], ["O", 0.2584, 0.0807, 0.769], ["O", 0.0836, 0.9939, 0.4022], ["O", 0.2397, 0.3776, 0.5686], ["O", 0.3888, 0.7784, 0.9329], ["La", 0.9335, 0.842, 0.7902], ["O", 0.9286, 0.6792, 0.0072], ["O", 0.5265, 0.8344, 0.5719], ["La", 0.2503, 0.9339, 0.9165], ["La", 0.1341, 0.0451, 0.5988], ["Y", 0.8138, 0.4537, 0.3492], ["La", 0.3565, 0.5805, 0.9615], ["O", 0.795, 0.7765, 0.4949], ["O", 0.0088, 0.3624, 0.0569], ["O", 0.1502, 0.6356, 0.4705], ["O", 0.5969, 0.9605, 0.7583], ["O", 0.1953, 0.5351, 0.1291], ["O", 0.9144, 0.623, 0.3445], ["La", 0.2156, 0.9913, 0.2308], ["O", 0.8693, 0.1549, 0.1702], ["La", 0.5325, 0.7481, 0.7677], ["O", 0.0236, 0.278, 0.8123], ["La", 0.8676, 0.2268, 0.6865], ["O", 0.8006, 0.4999, 0.1447], ["O", 0.1624, 0.1973, 0.2623], ["O", 0.4957, 0.3403, 0.4486], ["O", 0.3615, 0.3513, 0.2173], ["La", 0.7876, 0.5812, 0.6418], ["La", 0.3218, 0.2495, 0.3987], ["La", 0.4891, 0.8374, 0.1205], ["La", 0.063, 0.4438, 0.5163], ["O", 0.5901, 0.3468, 0.0664], ["La", 0.7274, 0.0369, 0.2651], ["O", 0.7604, 0.7351, 0.774], ["O", 0.3456, 0.835, 0.2924], ["O", 0.8176, 0.3901, 0.5317], ["O", 0.6646, 0.2361, 0.6799], ["La", 0.4163, 0.4763, 0.6001], ["O", 0.315, 0.0785, 0.5286], ["La", 0.0017, 0.5604, 0.168]]}, "run_times": ["r²SCAN and HSE06 on the channel's crystal in our DFT code (8 atoms): 44 s on 16 vCPUs (Intel Xeon).", "melt, quench and vibrations of the glass with PET-MAD, 6 runs (90 atoms): 1,531 to 1,682 s each on 4 vCPUs (AMD EPYC).", "r²SCAN relaxation of the glass in our DFT code, 6 runs (90 atoms): 115 to 492 s each on 16 vCPUs (AMD EPYC).", "levels of the glass in our DFT code, once with HSE06 and twice with dielectric-dependent PBE0, 6 runs (90 atoms): 257 to 524 s each on 16 vCPUs (AMD EPYC, Intel Xeon).", "melt and quench of the insulator on the channel with PET-MAD, 10 runs (214 atoms): 739 to 1,853 s each on 16 vCPUs (AMD EPYC, Intel Xeon).", "r²SCAN relaxation of the stack in our DFT code, 10 runs (214 atoms): 331 to 836 s each on 16 vCPUs (AMD EPYC, Intel Xeon)."]}